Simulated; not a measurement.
{"material": "amorphous Ta₀.₉Si₀.₁O₂.₄₅ on SiGe", "family": "amorphous insulators on silicon, germanium and other cubic channels", "design": {"channel": "SiGe", "host": "Ta", "guest": "Si", "share": 0.1, "nitrogen": 0}, "what": "one periodic stack of amorphous Ta₀.₉Si₀.₁O₂.₄₅ and SiGe(001), with two interfaces", "formula": "Ta30Ge44O97Si47", "method": "A stack is periodic, with two abrupt interfaces on SiGe(001), and has no native oxide, interlayer, hydrogen or fixed charge. The insulator has just enough extra anions to take the electrons of the faces' cut bonds. The channel is an unstrained, ordered cell of eight atoms, and not a random alloy. The insulator was melted and quenched between the faces by the learned potential PET-MAD, with every mass set to 25 u, under restraints that keep the channel whole, its back bonds free of anions, the anions apart and the film unpolarised. Then r²SCAN relaxed it for up to about eight steps at one k-point, with the channel's inner planes held, and lined up the two sides by the potentials at their atoms. The insulator's edges are medians over 6 cells of the glass alone, which PET-MAD quenched and r²SCAN relaxed. They are from PBE0 with 1/ε∞ of exact exchange, in one snapshot of PET-MAD's zero-point and 300 K vibrations. The channel's edges are HSE06's at r²SCAN's lattice, with the valence edge raised as spin–orbit coupling raises r²SCAN's. The code is our DFT code, but for the channel's lattice and spin–orbit shift and the glass's ε∞, which are VASP's.", "check_against_measurements": {"summary": "This method failed its check, against internal photoemission from one group on 12 channels and photoemission from seven groups on silicon. Between channels, a change in the insulator's conduction edge over the channel's valence edge was 0.68 eV off (root mean square), where 0.5 was allowed and predicting no change gives 0.70. A change of insulator was 0.69 eV off for electrons, against 0.64, and 0.87 for holes, against 0.92. Without silica, both were about twice as far off as predicting no change. Against internal photoemission, the conduction edges of insulators other than silica lay 0.5 eV too low on silicon, on average, and 0.5 eV too high on germanium. Barriers for holes were 0.7 eV too high on average, and Al₂O₃'s and HfO₂'s on silicon 0.9 to 2.3 eV too high. Nine of the alloy channels weren't compared, SiGe among them. The channel's gap, which the barrier for electrons subtracts, is unchecked, as are the density, the permittivity and the bonds.", "properties": {}}, "caveats": ["The potential feels no long-range field, and it sets where the ions near the interface end up, and so the interface's dipole. Melting eight pairs again in r²SCAN moved their mean barriers by up to 0.7 eV, and the standard errors leave that out.", "A stack has a gap if r²SCAN gives it over 0.3 eV at its one k-point. The others are averaged in, and the mean is unsound if they are the majority.", "By our own rule, a cell is partly crystallised if its cations' strongest Bragg peak is over half a perfect crystal's. Glassy ones have 0.15 to 0.4 of it, and some lie between.", "The hybrid's gaps of these glasses can miss those of real films by about 2 eV either way. Silica's is 9.9 eV against a measured 8.9 (Afanas'ev and Stesmans, 2000)."], "this_stack": {"electron_barrier_ev": 0.395, "hole_barrier_ev": 4.514, "r2scan_gap_at_one_k_point_ev": 0.347}, "mean_of_all_stacks": {"electron_barrier_ev": 1.037, "hole_barrier_ev": 3.871, "percent_with_a_gap": 90.0}, "partly_crystallised": false, "strongest_bragg_peak_of_the_cations": 0.234, "mean_atom_of_the_channel_faces": {"bonds_to_insulator_anions": 2.062, "bonds_to_insulator_cations": 0.0, "bonds_along_the_face": 0.0, "share_with_under_four_bonds": 0.062}, "largest_force_left_ev_angstrom": 0.262, "quench_ps": 13.8, "structure_from_learned_potential": {"lattice_angstrom": [[11.106, 0.0, 0.0], [0.0, 11.106, 0.0], [0.0, 0.0, 33.518]], "sites_fractional": [["Si", 0.0184, 0.0123, 0.4143], ["Ge", 0.2306, 0.2154, 0.4191], ["Si", 0.0026, 0.5504, 0.4261], ["Ge", 0.2456, 0.7189, 0.4207], ["Si", 0.5397, 0.0233, 0.4138], ["Ge", 0.7334, 0.2415, 0.4062], ["Si", 0.5241, 0.5191, 0.4144], ["Ge", 0.7175, 0.7443, 0.414], ["Si", 0.1238, 0.3578, 0.376], ["Ge", 0.3832, 0.119, 0.3775], ["Si", 0.1279, 0.8692, 0.3778], ["Ge", 0.3806, 0.6177, 0.3732], ["Si", 0.6142, 0.3796, 0.3704], ["Ge", 0.885, 0.1208, 0.3717], ["Si", 0.6167, 0.8795, 0.3698], ["Ge", 0.8796, 0.6383, 0.3767], ["Si", 0.0033, 0.248, 0.3307], ["Ge", 0.2491, 0.9974, 0.3344], ["Si", 0.0058, 0.7531, 0.3331], ["Ge", 0.2429, 0.4955, 0.3336], ["Si", 0.4971, 0.248, 0.3319], ["Ge", 0.7497, 0.0002, 0.3308], ["Si", 0.4979, 0.7487, 0.3309], ["Ge", 0.7512, 0.505, 0.3332], ["Si", 0.1223, 0.125, 0.2899], ["Ge", 0.3778, 0.375, 0.2899], ["Si", 0.1223, 0.625, 0.2899], ["Ge", 0.3778, 0.875, 0.2899], ["Si", 0.6223, 0.125, 0.2899], ["Ge", 0.8778, 0.375, 0.2899], ["Si", 0.6223, 0.625, 0.2899], ["Ge", 0.8778, 0.875, 0.2899], ["Si", 0.0027, 0.0, 0.2485], ["Ge", 0.2472, 0.25, 0.2485], ["Si", 0.0027, 0.5, 0.2485], ["Ge", 0.2472, 0.75, 0.2485], ["Si", 0.5027, 0.0, 0.2485], ["Ge", 0.7472, 0.25, 0.2485], ["Si", 0.5027, 0.5, 0.2485], ["Ge", 0.7472, 0.75, 0.2485], ["Si", 0.1223, 0.375, 0.2071], ["Ge", 0.3778, 0.125, 0.2071], ["Si", 0.1223, 0.875, 0.2071], ["Ge", 0.3778, 0.625, 0.2071], ["Si", 0.6223, 0.375, 0.2071], ["Ge", 0.8778, 0.125, 0.2071], ["Si", 0.6223, 0.875, 0.2071], ["Ge", 0.8778, 0.625, 0.2071], ["Si", 0.0027, 0.25, 0.1657], ["Ge", 0.2472, 0.0, 0.1657], ["Si", 0.0027, 0.75, 0.1657], ["Ge", 0.2472, 0.5, 0.1657], ["Si", 0.5027, 0.25, 0.1657], ["Ge", 0.7472, 0.0, 0.1657], ["Si", 0.5027, 0.75, 0.1657], ["Ge", 0.7472, 0.5, 0.1657], ["Si", 0.1223, 0.125, 0.1243], ["Ge", 0.3778, 0.375, 0.1243], ["Si", 0.1223, 0.625, 0.1243], ["Ge", 0.3778, 0.875, 0.1243], ["Si", 0.6223, 0.125, 0.1243], ["Ge", 0.8778, 0.375, 0.1243], ["Si", 0.6223, 0.625, 0.1243], ["Ge", 0.8778, 0.875, 0.1243], ["Si", 0.0034, 0.0016, 0.0827], ["Ge", 0.2459, 0.2462, 0.0829], ["Si", 0.0007, 0.5092, 0.083], ["Ge", 0.2421, 0.7523, 0.0822], ["Si", 0.5004, 0.0046, 0.0821], ["Ge", 0.7439, 0.2514, 0.0849], ["Si", 0.4979, 0.5105, 0.084], ["Ge", 0.7477, 0.7486, 0.0805], ["Si", 0.1182, 0.377, 0.0456], ["Ge", 0.3741, 0.1262, 0.0389], ["Si", 0.1033, 0.8624, 0.041], ["Ge", 0.379, 0.6352, 0.0405], ["Si", 0.6197, 0.3825, 0.0473], ["Ge", 0.8804, 0.1373, 0.0447], ["Si", 0.6183, 0.8796, 0.0408], ["Ge", 0.8944, 0.6402, 0.0371], ["Si", 0.984, 0.2765, 0.0032], ["Ge", 0.2467, 0.9743, 0.0014], ["Si", 0.9513, 0.7907, 0.9812], ["Ge", 0.263, 0.4799, 0.0054], ["Si", 0.4799, 0.2869, 0.0062], ["Ge", 0.7637, 0.002, 0.0042], ["Si", 0.4745, 0.7833, 0.9986], ["Ge", 0.7738, 0.4779, 0.0072], ["O", 0.9384, 0.4512, 0.5991], ["Ta", 0.8503, 0.8973, 0.7567], ["Ta", 0.6596, 0.8637, 0.5739], ["O", 0.2908, 0.2613, 0.7176], ["O", 0.8304, 0.7436, 0.9549], ["O", 0.8979, 0.7605, 0.8661], ["O", 0.5208, 0.7441, 0.819], ["O", 0.6448, 0.8161, 0.8937], ["O", 0.1236, 0.6231, 0.4369], ["O", 0.3756, 0.3746, 0.9893], ["O", 0.9157, 0.1905, 0.4928], ["O", 0.1689, 0.8447, 0.6909], ["O", 0.0095, 0.5531, 0.8986], ["O", 0.5875, 0.721, 0.5929], ["O", 0.6153, 0.6058, 0.7561], ["O", 0.0465, 0.3635, 0.5131], ["O", 0.7567, 0.8842, 0.8152], ["O", 0.1872, 0.1631, 0.5493], ["Ta", 0.1582, 0.867, 0.9079], ["O", 0.7903, 0.5897, 0.8084], ["Ta", 0.4704, 0.6144, 0.7836], ["O", 0.9118, 0.9955, 0.6422], ["O", 0.0449, 0.9672, 0.5271], ["O", 0.817, 0.053, 0.8677], ["Ta", 0.073, 0.0626, 0.5723], ["O", 0.6264, 0.6165, 0.4257], ["Si", 0.6306, 0.9104, 0.4844], ["O", 0.8545, 0.3938, 0.8587], ["Ta", 0.6103, 0.8664, 0.8431], ["O", 0.1107, 0.1607, 0.7663], ["O", 0.9394, 0.9647, 0.4531], ["O", 0.5667, 0.6206, 0.5161], ["O", 0.7445, 0.2548, 0.5896], ["Ta", 0.2021, 0.3206, 0.52], ["Ta", 0.3733, 0.4204, 0.8522], ["O", 0.799, 0.4195, 0.5322], ["O", 0.1863, 0.5143, 0.9598], ["Ta", 0.8951, 0.0316, 0.5029], ["O", 0.1491, 0.6434, 0.7569], ["O", 0.1177, 0.1159, 0.6864], ["O", 0.3973, 0.5985, 0.5599], ["Ta", 0.6696, 0.1853, 0.7702], ["O", 0.1747, 0.9987, 0.9526], ["O", 0.1881, 0.4442, 0.8562], ["O", 0.5058, 0.4822, 0.8224], ["Ta", 0.3863, 0.3197, 0.7571], ["O", 0.3086, 0.5845, 0.8117], ["O", 0.4244, 0.265, 0.8642], ["Ta", 0.8166, 0.2273, 0.8722], ["O", 0.9614, 0.9697, 0.7995], ["O", 0.2177, 0.7074, 0.8973], ["O", 0.7811, 0.2007, 0.6637], ["O", 0.8782, 0.3664, 0.9872], ["Ta", 0.7861, 0.6366, 0.7553], ["O", 0.2834, 0.4656, 0.511], ["Si", 0.5414, 0.6096, 0.5642], ["O", 0.0023, 0.973, 0.9087], ["O", 0.546, 0.7299, 0.9604], ["Ta", 0.0619, 0.9716, 0.6706], ["O", 0.1181, 0.1052, 0.4322], ["Ta", 0.0844, 0.1316, 0.9184], ["O", 0.8322, 0.5072, 0.7218], ["Ta", 0.157, 0.5105, 0.7966], ["O", 0.1137, 0.3662, 0.668], ["O", 0.3631, 0.8695, 0.9852], ["O", 0.6823, 0.2346, 0.9047], ["Ta", 0.2233, 0.7832, 0.7412], ["O", 0.4251, 0.4737, 0.7446], ["O", 0.7342, 0.5893, 0.8883], ["Ta", 0.0726, 0.3587, 0.6143], ["O", 0.0142, 0.2021, 0.609], ["O", 0.2879, 0.3515, 0.8003], ["O", 0.9218, 0.7439, 0.7663], ["O", 0.1113, 0.4053, 0.7542], ["Ta", 0.6922, 0.6796, 0.9333], ["O", 0.3579, 0.4994, 0.9004], ["Ta", 0.1787, 0.5473, 0.9053], ["O", 0.734, 0.0444, 0.7523], ["O", 0.068, 0.2067, 0.9706], ["O", 0.6161, 0.4952, 0.5825], ["O", 0.9012, 0.9243, 0.9918], ["O", 0.0656, 0.7805, 0.9515], ["O", 0.5185, 0.006, 0.845], ["O", 0.5707, 0.2437, 0.9716], ["O", 0.713, 0.8098, 0.4634], ["Ta", 0.1328, 0.0504, 0.8086], ["O", 0.6785, 0.3101, 0.7323], ["Si", 0.6135, 0.1497, 0.9381], ["O", 0.1993, 0.3761, 0.5802], ["O", 0.7699, 0.3252, 0.4508], ["Ta", 0.1084, 0.2685, 0.7202], ["O", 0.9566, 0.943, 0.716], ["O", 0.8059, 0.8297, 0.5593], ["O", 0.2395, 0.1749, 0.9029], ["Ta", 0.7648, 0.4167, 0.5899], ["O", 0.2516, 0.2566, 0.4711], ["O", 0.0199, 0.5642, 0.8198], ["O", 0.495, 0.0899, 0.9193], ["O", 0.7481, 0.2248, 0.8154], ["O", 0.6748, 0.0031, 0.6091], ["Ta", 0.8065, 0.1067, 0.6172], ["Ta", 0.3808, 0.0927, 0.8758], ["O", 0.1319, 0.9718, 0.615], ["O", 0.0595, 0.1223, 0.8531], ["Ta", 0.8835, 0.3714, 0.4883], ["Ta", 0.9248, 0.9199, 0.8548], ["O", 0.1062, 0.89, 0.8524], ["O", 0.6972, 0.539, 0.9652], ["O", 0.7305, 0.7951, 0.7346], ["O", 0.6358, 0.1276, 0.4259], ["O", 0.1942, 0.9057, 0.7757], ["O", 0.7261, 0.0135, 0.5005], ["O", 0.519, 0.9564, 0.4571], ["O", 0.306, 0.9429, 0.8936], ["O", 0.9372, 0.2807, 0.7153], ["O", 0.5673, 0.877, 0.5273], ["O", 0.755, 0.4353, 0.6477], ["Ta", 0.8801, 0.5636, 0.858], ["Ta", 0.4009, 0.5844, 0.4991], ["O", 0.0345, 0.4121, 0.412], ["O", 0.943, 0.2286, 0.9089], ["O", 0.9251, 0.5235, 0.4667], ["O", 0.5009, 0.1994, 0.7745], ["O", 0.4586, 0.4831, 0.4567], ["O", 0.3278, 0.7075, 0.47], ["O", 0.7066, 0.0542, 0.9572], ["Ta", 0.7986, 0.3529, 0.6946], ["O", 0.2895, 0.0838, 0.8256], ["O", 0.8914, 0.0754, 0.5649], ["O", 0.3815, 0.7334, 0.7488]]}, "structure_after_r2scan": {"lattice_angstrom": [[11.106, 0.0, 0.0], [0.0, 11.106, 0.0], [0.0, 0.0, 33.518]], "sites_fractional": [["Si", 0.0182, 0.0063, 0.4096], ["Ge", 0.2289, 0.2114, 0.4139], ["Si", 0.0079, 0.5529, 0.426], ["Ge", 0.2375, 0.7584, 0.4294], ["Si", 0.5359, 0.0247, 0.4087], ["Ge", 0.7339, 0.2436, 0.4038], ["Si", 0.5189, 0.5257, 0.4133], ["Ge", 0.7151, 0.747, 0.4099], ["Si", 0.1289, 0.361, 0.3729], ["Ge", 0.3796, 0.117, 0.3732], ["Si", 0.1249, 0.8624, 0.3735], ["Ge", 0.366, 0.6375, 0.3787], ["Si", 0.6123, 0.3842, 0.3701], ["Ge", 0.8825, 0.1227, 0.3705], ["Si", 0.6142, 0.8788, 0.3663], ["Ge", 0.8795, 0.6389, 0.377], ["Si", 0.0037, 0.2482, 0.3297], ["Ge", 0.2431, 0.9942, 0.3319], ["Si", 0.0019, 0.752, 0.331], ["Ge", 0.2506, 0.5018, 0.3341], ["Si", 0.4989, 0.2493, 0.331], ["Ge", 0.7499, 0.0007, 0.3294], ["Si", 0.4924, 0.7434, 0.3309], ["Ge", 0.7518, 0.5055, 0.3329], ["Si", 0.1223, 0.125, 0.2899], ["Ge", 0.3778, 0.375, 0.2899], ["Si", 0.1223, 0.625, 0.2899], ["Ge", 0.3778, 0.875, 0.2899], ["Si", 0.6223, 0.125, 0.2899], ["Ge", 0.8778, 0.375, 0.2899], ["Si", 0.6223, 0.625, 0.2899], ["Ge", 0.8778, 0.875, 0.2899], ["Si", 0.0027, 0.0, 0.2485], ["Ge", 0.2472, 0.25, 0.2485], ["Si", 0.0027, 0.5, 0.2485], ["Ge", 0.2472, 0.75, 0.2485], ["Si", 0.5027, 0.0, 0.2485], ["Ge", 0.7472, 0.25, 0.2485], ["Si", 0.5027, 0.5, 0.2485], ["Ge", 0.7472, 0.75, 0.2485], ["Si", 0.1223, 0.375, 0.2071], ["Ge", 0.3778, 0.125, 0.2071], ["Si", 0.1223, 0.875, 0.2071], ["Ge", 0.3778, 0.625, 0.2071], ["Si", 0.6223, 0.375, 0.2071], ["Ge", 0.8778, 0.125, 0.2071], ["Si", 0.6223, 0.875, 0.2071], ["Ge", 0.8778, 0.625, 0.2071], ["Si", 0.0027, 0.25, 0.1657], ["Ge", 0.2472, 0.0, 0.1657], ["Si", 0.0027, 0.75, 0.1657], ["Ge", 0.2472, 0.5, 0.1657], ["Si", 0.5027, 0.25, 0.1657], ["Ge", 0.7472, 0.0, 0.1657], ["Si", 0.5027, 0.75, 0.1657], ["Ge", 0.7472, 0.5, 0.1657], ["Si", 0.1223, 0.125, 0.1243], ["Ge", 0.3778, 0.375, 0.1243], ["Si", 0.1223, 0.625, 0.1243], ["Ge", 0.3778, 0.875, 0.1243], ["Si", 0.6223, 0.125, 0.1243], ["Ge", 0.8778, 0.375, 0.1243], ["Si", 0.6223, 0.625, 0.1243], ["Ge", 0.8778, 0.875, 0.1243], ["Si", 0.0058, 0.9981, 0.0827], ["Ge", 0.2491, 0.2429, 0.0829], ["Si", 0.0036, 0.5053, 0.0828], ["Ge", 0.245, 0.7486, 0.0819], ["Si", 0.5024, 0.002, 0.0822], ["Ge", 0.7478, 0.2468, 0.0852], ["Si", 0.5019, 0.5054, 0.0838], ["Ge", 0.7495, 0.7452, 0.0808], ["Si", 0.1204, 0.3714, 0.0447], ["Ge", 0.3775, 0.1222, 0.038], ["Si", 0.1055, 0.8583, 0.04], ["Ge", 0.3822, 0.6291, 0.0396], ["Si", 0.6215, 0.3733, 0.047], ["Ge", 0.8823, 0.1307, 0.0437], ["Si", 0.6201, 0.8752, 0.041], ["Ge", 0.8911, 0.6301, 0.0368], ["Si", 0.9865, 0.2699, 0.0025], ["Ge", 0.2551, 0.9645, 0.0028], ["Si", 0.9597, 0.7795, 0.9858], ["Ge", 0.269, 0.4704, 0.0057], ["Si", 0.4842, 0.2796, 0.005], ["Ge", 0.7675, 0.9922, 0.0038], ["Si", 0.4792, 0.7775, 0.9988], ["Ge", 0.7755, 0.4648, 0.0074], ["O", 0.9842, 0.436, 0.5932], ["Ta", 0.8585, 0.8703, 0.7552], ["Ta", 0.6811, 0.8631, 0.564], ["O", 0.3066, 0.2252, 0.7197], ["O", 0.8369, 0.7268, 0.9559], ["O", 0.9077, 0.7405, 0.864], ["O", 0.5298, 0.7134, 0.815], ["O", 0.6505, 0.7878, 0.891], ["O", 0.1212, 0.6335, 0.436], ["O", 0.3807, 0.3678, 0.9873], ["O", 0.9331, 0.168, 0.4941], ["O", 0.1724, 0.8087, 0.6894], ["O", 0.022, 0.5343, 0.8957], ["O", 0.6372, 0.7213, 0.5898], ["O", 0.6232, 0.5725, 0.7521], ["O", 0.0745, 0.3515, 0.5088], ["O", 0.7614, 0.8626, 0.8141], ["O", 0.1976, 0.1301, 0.5454], ["Ta", 0.1599, 0.8481, 0.9104], ["O", 0.7908, 0.5753, 0.8099], ["Ta", 0.4791, 0.5845, 0.7799], ["O", 0.9218, 0.9662, 0.639], ["O", 0.0495, 0.94, 0.5258], ["O", 0.8214, 0.0326, 0.866], ["Ta", 0.0822, 0.0335, 0.5698], ["O", 0.6276, 0.6191, 0.4225], ["Si", 0.629, 0.9194, 0.4789], ["O", 0.8571, 0.3755, 0.8576], ["Ta", 0.6147, 0.838, 0.8412], ["O", 0.1247, 0.1173, 0.7649], ["O", 0.9436, 0.957, 0.4498], ["O", 0.6142, 0.5932, 0.5214], ["O", 0.7673, 0.2402, 0.5912], ["Ta", 0.2239, 0.2873, 0.5178], ["Ta", 0.3812, 0.3958, 0.8505], ["O", 0.8222, 0.3935, 0.5319], ["O", 0.1947, 0.4974, 0.9581], ["Ta", 0.8964, 0.0072, 0.5009], ["O", 0.1558, 0.6057, 0.7547], ["O", 0.1294, 0.0806, 0.685], ["O", 0.4539, 0.5595, 0.5709], ["Ta", 0.683, 0.1577, 0.7685], ["O", 0.1764, 0.9833, 0.9526], ["O", 0.1971, 0.4211, 0.855], ["O", 0.5129, 0.4467, 0.8174], ["Ta", 0.4027, 0.2907, 0.7581], ["O", 0.3175, 0.553, 0.8087], ["O", 0.4275, 0.2407, 0.8635], ["Ta", 0.8203, 0.208, 0.8703], ["O", 0.9689, 0.9378, 0.798], ["O", 0.2261, 0.6912, 0.8978], ["O", 0.7909, 0.171, 0.6648], ["O", 0.8823, 0.3588, 0.9846], ["Ta", 0.7949, 0.6081, 0.7565], ["O", 0.3372, 0.4067, 0.5209], ["Si", 0.5929, 0.5929, 0.5692], ["O", 0.0084, 0.9554, 0.9075], ["O", 0.5545, 0.7252, 0.9609], ["Ta", 0.0716, 0.938, 0.6679], ["O", 0.1167, 0.1018, 0.4265], ["Ta", 0.0892, 0.1143, 0.9194], ["O", 0.8458, 0.4727, 0.7261], ["Ta", 0.1616, 0.4778, 0.7961], ["O", 0.132, 0.331, 0.6713], ["O", 0.3667, 0.86, 0.983], ["O", 0.6844, 0.2161, 0.9018], ["Ta", 0.2277, 0.7472, 0.7397], ["O", 0.4307, 0.4441, 0.7414], ["O", 0.7488, 0.5714, 0.8904], ["Ta", 0.0962, 0.3285, 0.6164], ["O", 0.0272, 0.1768, 0.6098], ["O", 0.298, 0.3203, 0.7994], ["O", 0.9326, 0.7155, 0.7632], ["O", 0.1192, 0.3658, 0.7555], ["Ta", 0.6991, 0.6643, 0.9358], ["O", 0.369, 0.4853, 0.8971], ["Ta", 0.1924, 0.53, 0.9045], ["O", 0.7449, 0.0171, 0.7495], ["O", 0.0696, 0.1992, 0.9688], ["O", 0.6809, 0.4982, 0.5926], ["O", 0.9009, 0.9147, 0.9882], ["O", 0.0674, 0.7638, 0.9517], ["O", 0.5204, 0.976, 0.8451], ["O", 0.5704, 0.2373, 0.9686], ["O", 0.7111, 0.8172, 0.4587], ["Ta", 0.1455, 0.0131, 0.8096], ["O", 0.6866, 0.2793, 0.7297], ["Si", 0.6178, 0.1387, 0.9376], ["O", 0.2214, 0.328, 0.5833], ["O", 0.7905, 0.3067, 0.4498], ["Ta", 0.1262, 0.2295, 0.721], ["O", 0.9578, 0.9109, 0.7123], ["O", 0.8225, 0.8542, 0.5391], ["O", 0.2415, 0.1526, 0.9007], ["Ta", 0.8134, 0.3984, 0.5893], ["O", 0.2625, 0.2404, 0.4663], ["O", 0.0209, 0.5305, 0.8166], ["O", 0.5014, 0.0725, 0.9188], ["O", 0.7669, 0.2032, 0.8123], ["O", 0.6898, 0.993, 0.602], ["Ta", 0.8228, 0.0894, 0.6166], ["Ta", 0.3873, 0.0651, 0.8766], ["O", 0.1402, 0.94, 0.6133], ["O", 0.0638, 0.0937, 0.8501], ["Ta", 0.9063, 0.3504, 0.4867], ["Ta", 0.9304, 0.9012, 0.854], ["O", 0.1148, 0.8668, 0.8527], ["O", 0.6947, 0.5211, 0.9648], ["O", 0.7354, 0.7668, 0.7363], ["O", 0.632, 0.129, 0.4201], ["O", 0.2012, 0.8666, 0.7755], ["O", 0.7252, 0.0239, 0.4933], ["O", 0.5145, 0.962, 0.4528], ["O", 0.3126, 0.9217, 0.8951], ["O", 0.9514, 0.238, 0.7184], ["O", 0.5714, 0.8798, 0.5228], ["O", 0.8313, 0.3998, 0.6487], ["Ta", 0.8869, 0.5439, 0.8594], ["Ta", 0.4427, 0.5431, 0.5087], ["O", 0.0416, 0.42, 0.4072], ["O", 0.949, 0.2084, 0.9052], ["O", 0.9353, 0.5066, 0.4659], ["O", 0.5157, 0.168, 0.7751], ["O", 0.48, 0.472, 0.4567], ["O", 0.3599, 0.669, 0.4963], ["O", 0.7122, 0.0459, 0.9564], ["Ta", 0.8229, 0.3204, 0.6971], ["O", 0.3002, 0.0542, 0.8247], ["O", 0.9064, 0.063, 0.5639], ["O", 0.3876, 0.6988, 0.7449]]}, "definitions": "The barrier for holes is the channel's valence edge less the insulator's, and that for electrons is the insulator's conduction edge less the channel's. By our own rule, the glass's valence edge passes over one filled level for every 20 anions, which in oxides usually puts it 0.2 to 0.7 eV under the highest, and with nitrogen can put it further. Its conduction edge passes over up to as many empty levels that are spread over fewer than ten atoms.", "run_times": ["r²SCAN and HSE06 on the channel's crystal in our DFT code (8 atoms): 40 s on 16 vCPUs (AMD EPYC).", "melt, quench and vibrations of the glass with PET-MAD, 6 runs (100 atoms): 1,555 to 1,980 s each on 4 vCPUs (AMD EPYC).", "r²SCAN relaxation of the glass in our DFT code, 6 runs (100 atoms): 198 to 371 s each on 16 vCPUs (AMD EPYC, Intel Xeon).", "levels of the glass in our DFT code, once with HSE06 and twice with dielectric-dependent PBE0, 6 runs (100 atoms): 230 to 503 s each on 16 vCPUs (AMD EPYC, Intel Xeon).", "melt and quench of the insulator on the channel with PET-MAD, 10 runs (218 atoms): 597 to 1,626 s each on 16 vCPUs (AMD EPYC, Intel Xeon).", "r²SCAN relaxation of the stack in our DFT code, 10 runs (218 atoms): 167 to 745 s each on 16 vCPUs (AMD EPYC, Intel Xeon)."]}